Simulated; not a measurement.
{"formula": "GdY3V4O16", "space_group": "C222", "property": "orbital make-up of the electronic states", "method": {"name": "r²SCAN, with Löwdin's projections of the states", "program": "our DFT code", "known_error": "In our tests on 61 crystals, our DFT code and VASP agreed within 0.05 eV on a centre and 1 point on a share nine times in ten, but another choice of orbitals often changes a share by 10 to 60% of itself, and typically moves a centre by 0.1 eV, or by 0.3 for an early metal's d and 0.7 for a metal's p."}, "notes": ["Our DFT code projects the states on free atoms' orbitals, made orthogonal by Löwdin's method, and our own script averages over energy, so counts and shares are approximate.", "A shell's centre is the mean energy of the middle 80% of its filled states, over all its element's atoms, and its marks are the means around their 10% and 90% points. Its count includes its share of the bonds, so a formally empty shell has one too.", "What a shell has below the lowest energy that is counted, as in the 2s bands of N, O and F, is left out, so its count can be short.", "r²SCAN puts Gd's filled 4f states about 3 eV too high, and its empty ones too low.", "Energies are from the valence-band top, and states are counted down to −12 eV. A shell may have gaps between its marks, so its centre is a mean and needn't be a level. Weight in a distant band can pull a mark far out, and the centre too.", "The shares of the highest filled and the lowest empty state are means over any states that are degenerate with them. Those within 0.3 eV can differ, since a flatter band nearby can outweigh that state.", "The rest of the states lies in shells that aren't named, such as most elements' outer s, or in no orbital, as between the atoms. Most metals' empty p shells aren't projected on, so their neighbours' counts and shares take in part of that weight.", "The d shells of Gd and Y are wide enough to take in part of the neighbours' states, so their weight in the filled states can be too high.", "These states are calculated without spin–orbit coupling, which would split Gd 4f.", "The remaining notes are on the crystal's structure and ground state.", "In a wide-gap oxide of Ti, V, Nb, Ta, Mo or W, the gap in r²SCAN is typically 0 to 15% below the measured edge of absorption, by our tests.", "r²SCAN can choose the wrong magnetic order, or give one to a crystal that really has none."], "caution": "The crystal's structure or ground state is in some doubt; see the notes after the results.", "values": {"filled_shells": {"Gd 5d": {"electrons_per_atom": 1.1, "centre_eV": -2.56, "lower_mark_eV": -3.7, "upper_mark_eV": -1.0}, "Gd 4f": {"electrons_per_atom": 7.1, "centre_eV": -1.85, "lower_mark_eV": -2.4, "upper_mark_eV": -1.2}, "Y 4d": {"electrons_per_atom": 1.1, "centre_eV": -2.55, "lower_mark_eV": -3.7, "upper_mark_eV": -1.0}, "V 3d": {"electrons_per_atom": 2.9, "centre_eV": -3.0, "lower_mark_eV": -3.8, "upper_mark_eV": -1.9}, "O 2p": {"electrons_per_atom": 4.8, "centre_eV": -1.93, "lower_mark_eV": -3.6, "upper_mark_eV": -0.4}}, "shares_within_0.3_eV_of_the_valence_band_top_percent": {"O 2p": 97, "Gd 4f": 1, "the rest": 1}, "shares_within_0.3_eV_of_the_conduction_band_bottom_percent": {"V 3d": 69, "Y 4d": 13, "O 2p": 12, "Gd 5d": 4, "the rest": 1}, "shares_of_the_highest_filled_state_percent": {"O 2p": 99, "the rest": 1}, "shares_of_the_lowest_empty_state_percent": {"V 3d": 70, "Y 4d": 16, "O 2p": 8, "Gd 5d": 6, "the rest": 1}, "other_spins_edge_below_the_valence_band_top_eV": 0.0, "other_spins_edge_above_the_conduction_band_bottom_eV": 0.03, "top_and_bottom_have_opposite_spins": false}, "structure": {"cell": {"a": 6.298, "b": 10.111, "c": 10.114}, "sites": [["Gd", "2a", 0, 0, 0], ["Y", "2c", 0.5, 0, 0.5], ["Y", "4k", 0.25, 0.25, 0.2511], ["V", "2b", 0, 0.5, 0], ["V", "2d", 0, 0, 0.5], ["V", "4k", 0.25, 0.25, 0.7475], ["O", "8l", 0.0759, 0.1591, 0.8394], ["O", "8l", 0.0763, 0.3421, 0.6564], ["O", "8l", 0.1717, 0.4076, 0.0923], ["O", "8l", 0.1733, 0.0918, 0.4081]], "relaxed_in": "r²SCAN", "starting_structure": "a calculated one from the Materials Project"}, "ground_state": {"method": "r²SCAN", "program": "our DFT code", "energy_above_hull_meV_per_atom": 1, "magnetic_order": "ferromagnetic", "kind_of_order_is_decided_in_this_method": false}, "notes_on_the_results": {"notes": ["The remaining notes are on the crystal's structure and ground state.", "The magnetic order is undecided, since the lowest states are too close to rank with confidence."]}, "run_times": {"this_property": ["Our DFT code, r²SCAN single point with density of states (24 atoms, 75 k-points, 726-point k-mesh for the density of states, spin-polarised): 4.4 min on 16 vCPUs (Intel Xeon)."]}}